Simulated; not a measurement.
{"formula": "Ca2RhAgC", "space_group": "P4/mmm", "property": "electric field gradients and quadrupole couplings", "method": {"name": "r²SCAN", "program": "dft", "known_error": "In our tests on 74 crystals, 83 quadrupole couplings of various elements lay typically 10% from the measured ones, and within 25% four times in five, though small ones can be far off."}, "notes": ["The gradients are for atoms at rest. Vzz is the tensor's principal value of largest size. A coupling is the size of eQVzz/h, for the isotope's tabulated quadrupole moment Q (Stone, IAEA, INDC(NDS)-0833, 2021)."], "caution": "Some of these results are doubtful; see the notes after them.", "values": {"sites": {"Ca": {"Vzz_1e21_V_per_m2": -5.45, "asymmetry": 0.33, "Vzz_axis": "at right angles to c (towards a neighbouring C)", "isotope": "43Ca", "quadrupole_coupling_size_MHz": 5.38, "highest_NQR_line_MHz": 1.14}, "Rh": {"Vzz_1e21_V_per_m2": -26.2, "asymmetry": 0.0}, "Ag": {"Vzz_1e21_V_per_m2": 0.75, "asymmetry": 0.0}, "C": {"Vzz_1e21_V_per_m2": -4.9, "asymmetry": 0.0}}}, "structure": {"cell": {"a": 5.133, "c": 3.825}, "sites": [["Ca", "2e", 0, 0.5, 0.5], ["Rh", "1a", 0, 0, 0], ["Ag", "1c", 0.5, 0.5, 0], ["C", "1b", 0, 0, 0.5]], "relaxed_in": "r²SCAN", "starting_structure": "a calculated one from the Alexandria database"}, "ground_state": {"method": "r²SCAN", "program": "dft", "energy_above_hull_meV_per_atom": 87, "magnetic_order": "none"}, "notes_on_the_results": {"notes": ["At Rh, Ag and C, a coarser mesh of k-points may change the gradient by up to a quarter, or by 0.04 × 10²¹ V/m² where it is small."]}, "run_times": {"this_property": ["r²SCAN single point with electric field gradients, 2 runs (5 atoms): 9 s (1,782 k-points) and 18 s (3,840 k-points) on 4 vCPUs (AMD EPYC)."]}}